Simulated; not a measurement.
{"formula": "NiFe2(PO4)2", "space_group": "P2_1", "property": "electric field gradients and quadrupole couplings", "method": {"name": "r²SCAN+U (U = 2.4 eV on Ni and 2.5 eV on Fe)", "program": "our DFT code", "known_error": "In our tests on 74 crystals, none a known magnet or with a U, 83 quadrupole couplings lay typically 10% from the measured ones, but small ones can be far off, and in four salts with nearly degenerate d orbitals Fe's Mössbauer splittings were mostly 1.6 to 3 times too large."}, "notes": ["The gradients are for atoms at rest. Vzz is the tensor's principal value of largest size. A coupling is the size of eQVzz/h, for the isotope's tabulated quadrupole moment Q (Stone, IAEA, INDC(NDS)-0833, 2021). A site's number counts its element's sites in the structure's order.", "The gradient at Ni is less sure than the known error says. In our repeats of gradients over 0.3 × 10²¹ V/m² that passed our other checks, our DFT code's and VASP's sizes differed by over a quarter at 17 of 48 sites of Ni and 12 of 44 of Ir, against 4% of all others.", "The gradients are those of the magnetic state, whose order, uneven filling of the orbitals or slight distortion can give a site a gradient or an asymmetry that the structure's symmetry forbids. Where it makes a site's atoms differ, the largest is given. An NQR line leaves out the hyperfine field of that order, which would split it.", "The remaining notes are on the crystal's structure and ground state.", "In our tests on oxides, the gap in r²SCAN with a U missed measured ones by 0.5 eV on average, and was about as often too wide as too narrow.", "r²SCAN+U can choose the wrong magnetic order, or give one to a crystal that really has none."], "caution": "Some of these results are doubtful; see the notes after them.", "values": {"sites": {"Ni": {"Vzz_1e21_V_per_m2": -1.12, "asymmetry": 0.53, "isotope": "61Ni", "quadrupole_coupling_size_MHz": 4.37, "highest_NQR_line_MHz": 2.29}, "Fe1": {"Vzz_1e21_V_per_m2": 16.8, "asymmetry": 0.4}, "Fe2": {"Vzz_1e21_V_per_m2": 17.8, "asymmetry": 0.07}, "P1": {"Vzz_1e21_V_per_m2": 2.32, "asymmetry": 0.25}, "P2": {"Vzz_1e21_V_per_m2": 2.16, "asymmetry": 0.18}, "O1": {"Vzz_1e21_V_per_m2": 8.49, "asymmetry": 0.94, "Vzz_axis": "towards a neighbouring P", "isotope": "17O", "quadrupole_coupling_size_MHz": 5.25, "highest_NQR_line_MHz": 1.4}, "O2": {"Vzz_1e21_V_per_m2": 8.59, "asymmetry": 0.59, "Vzz_axis": "towards a neighbouring P", "isotope": "17O", "quadrupole_coupling_size_MHz": 5.32, "highest_NQR_line_MHz": 1.5}, "O3": {"Vzz_1e21_V_per_m2": 8.43, "asymmetry": 0.52, "Vzz_axis": "towards a neighbouring P", "isotope": "17O", "quadrupole_coupling_size_MHz": 5.22, "highest_NQR_line_MHz": 1.49}, "O4": {"Vzz_1e21_V_per_m2": 8.91, "asymmetry": 0.58, "Vzz_axis": "towards a neighbouring P", "isotope": "17O", "quadrupole_coupling_size_MHz": 5.51, "highest_NQR_line_MHz": 1.56}, "O5": {"Vzz_1e21_V_per_m2": 9.21, "asymmetry": 0.53, "Vzz_axis": "towards a neighbouring P", "isotope": "17O", "quadrupole_coupling_size_MHz": 5.7, "highest_NQR_line_MHz": 1.63}, "O6": {"Vzz_1e21_V_per_m2": 8.81, "asymmetry": 0.46, "Vzz_axis": "towards a neighbouring P", "isotope": "17O", "quadrupole_coupling_size_MHz": 5.45, "highest_NQR_line_MHz": 1.57}, "O7": {"Vzz_1e21_V_per_m2": 7.44, "asymmetry": 0.44, "Vzz_axis": "towards a neighbouring P", "isotope": "17O", "quadrupole_coupling_size_MHz": 4.61, "highest_NQR_line_MHz": 1.34}, "O8": {"Vzz_1e21_V_per_m2": 7.68, "asymmetry": 0.34, "Vzz_axis": "towards a neighbouring P", "isotope": "17O", "quadrupole_coupling_size_MHz": 4.75, "highest_NQR_line_MHz": 1.4}}}, "structure": {"cell": {"a": 5.957, "b": 4.794, "c": 10.302, "beta": 91.1}, "sites": [["Ni", "2a", 0.2413, 0, 0.0258], ["Fe", "2a", 0.2364, 0.5227, 0.5301], ["Fe", "2a", 0.4958, 0.0068, 0.7542], ["P", "2a", 0.2495, 0.437, 0.8534], ["P", "2a", 0.2611, 0.074, 0.3445], ["O", "2a", 0.0536, 0.3186, 0.9308], ["O", "2a", 0.0676, 0.1867, 0.4259], ["O", "2a", 0.2504, 0.3258, 0.7134], ["O", "2a", 0.257, 0.1873, 0.2047], ["O", "2a", 0.2669, 0.7562, 0.8574], ["O", "2a", 0.2781, 0.7557, 0.3491], ["O", "2a", 0.4603, 0.2881, 0.9194], ["O", "2a", 0.4719, 0.2206, 0.4095]], "relaxed_in": "r²SCAN+U (U = 2.4 eV on Ni and 2.5 eV on Fe)", "starting_structure": "a calculated one from the Materials Project"}, "ground_state": {"method": "r²SCAN+U", "program": "our DFT code", "energy_above_hull_meV_per_atom": 15, "magnetic_order": "antiferromagnetic"}, "notes_on_the_results": {"notes": ["By Löwdin's projections, O4's p orbital along the axis of Vzz holds 1.58 electrons, and the two across it 1.79 each on average; O5's p orbital along the axis of Vzz holds 1.58 electrons, and the two across it 1.80 each on average; O6's p orbital along the axis of Vzz holds 1.58 electrons, and the two across it 1.80 each on average. These counts move charge from anions to cations, so they compare only between sites with like neighbours, and to about 0.03 electron. In our tests such counts followed large changes of a gradient, but not always those of about 10%.", "Where the asymmetry is near 1, Vzz's sign and axis say little.", "The remaining notes are on the crystal's structure and ground state.", "The crystal lies 15 meV per atom above another structure of this formula, one from the Materials Project in space group P2_1/c.", "The electrons with a U may settle in several states, and this is the lowest that a search found in this cell."]}, "run_times": {"this_property": ["Our DFT code, r²SCAN+U single point with electric field gradients (26 atoms, 128 k-points, spin-polarised): 1.8 min on 16 vCPUs (AMD EPYC).", "Our DFT code, r²SCAN+U single point (26 atoms, 128 k-points, spin-polarised): 2.0 min on 16 vCPUs (AMD EPYC).", "Together these used 61 vCPU-minutes."]}}